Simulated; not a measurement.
{"formula": "AgRhS2", "space_group": "R-3m", "property": "dielectric response", "method": {"name": "r²SCAN perturbation theory, at 0 K", "program": "dft", "known_error": "In our tests against measurements, in r²SCAN, electronic permittivities over 5, in transition metals' compounds, were typically 16% too high (12 crystals), and static ones under 20 in those compounds were 13% off (10, mostly measured at room temperature)."}, "notes": ["In our tests on crystals that have gaps under 1.5 eV and no Pb or Bi, the electronic permittivity was up to 40% off.", "The indices and the reflectance, at normal incidence, hold well below the gap and above the vibrations, and the polarisability is by Clausius and Mossotti's relation. A single permittivity is a mean over directions, and the single index and the reflectance follow from the mean electronic permittivity. The principal indices are listed lowest first, and the birefringence is their spread.", "Tensors have x along a and y in the plane of a and b, and a Born tensor is that of the atom at its site's listed position, with a row for each direction of the field.", "The listed frequencies are harmonic, at Γ and transverse, with each degenerate set given once. Stability away from Γ wasn't calculated.", "The remaining notes are on the crystal's structure and ground state.", "r²SCAN puts Cu's and Ag's filled d levels too high, so such a compound's gap is typically 0.6 to 1.1 eV too narrow, and can close."], "caution": "Some of these results are doubtful; see the notes after them.", "structure": {"cell": {"a": 3.534, "c": 21.439}, "sites": [["Ag", "3a", 0, 0, 0], ["Rh", "3b", 0, 0, 0.5], ["S", "6c", 0, 0, 0.1107]], "relaxed_in": "r²SCAN", "starting_structure": "a calculated one from the Open Quantum Materials Database"}, "values": {"static_permittivity": 12.1, "electronic_permittivity": 11.9, "ionic_permittivity": 0.23, "refractive_index": 3.45, "principal_refractive_indices": [3.365, 3.486, 3.486], "birefringence": 0.122, "reflectance_below_the_gap": 0.303, "electronic_polarisability_Å3_per_formula_unit": 14.5, "static_permittivity_tensor": [[12.4, 0, 0], [0, 12.4, 0], [0, 0, 11.6]], "electronic_permittivity_tensor": [[12.2, 0, 0], [0, 12.2, 0], [0, 0, 11.3]], "born_charges_e": [{"site": "Ag", "mean": 0.43, "tensor": [[0.1, 0, 0], [0, 0.1, 0], [0, 0, 1.08]]}, {"site": "Rh", "mean": 0.66, "tensor": [[1.27, 0, 0], [0, 1.27, 0], [0, 0, -0.55]]}, {"site": "S", "mean": -0.55, "tensor": [[-0.69, 0, 0], [0, -0.69, 0], [0, 0, -0.26]]}], "infrared_active_frequencies_cm-1": [66, 191, 363, 381], "permittivity_that_each_adds": [0.0, 0.08, 0.15, 0.01], "other_optical_frequencies_cm-1": [293, 399], "highest_polar_longitudinal_frequency_cm-1": 381}, "ground_state": {"method": "r²SCAN", "program": "dft", "energy_above_hull_meV_per_atom": 0, "magnetic_order": "none"}, "notes_on_the_results": {"notes": ["The k-mesh may be coarse for the vibrations. It wasn't refined further, since a small error in their forces would change the static permittivity by under 4%.", "The least direct gap is only 1.19 eV in r²SCAN, whose gaps are usually too narrow, so the electronic permittivity and the figures that grow with it may be too large. In our tests r²SCAN's ε∞ was 7% above measurement in GaAs, but 29% in Cu₂O, whose band edge has d states.", "Of the 0.23 that the ions add to the mean permittivity, 0.15 comes from the vibration at 363 cm⁻¹ (kinetic energy 65% S and 35% Rh) and 0.08 from that at 191 cm⁻¹ (51% Ag and 49% Rh). The polar vibrations' mean frequency, weighted by what each adds and taken over inverse squares, is 266 cm⁻¹.", "The lowest optical vibration's kinetic energy is 61% Ag, 28% Rh and 12% S, and the highest one's 100% S.", "The structure's symmetry forbids piezoelectricity."]}, "run_times": {"this_property": ["r²SCAN DFPT Γ-point phonons, permittivity and Born charges with their ground state (4 atoms, 338 k-points, further k-points of its own for the field's response): 13 s on 16 vCPUs (Intel Xeon)."]}}